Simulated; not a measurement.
{"formula": "LiSn2As2", "space_group": "R-3m", "property": "the elastic constants, and the bulk, shear and Young's moduli, in a hybrid", "method": {"name": "small strains in a hybrid, starting from the crystal as relaxed in r²SCAN0", "program": "dft", "run_in": "r²SCAN0", "as_run": ["The DFT code strained the relaxed crystal in r²SCAN0. Its stresses are corrected for a coarse k-mesh by runs of r²SCAN. r²SCAN has next to no gap there, so a second coarse mesh checks that correction. With unscreened exchange a metal's shear constants may be further off."], "by_quantity": ["elastic constant C₁₁, elastic constant C₁₂, elastic constant C₁₃, elastic constant C₃₃, elastic constant C₄₄, elastic constant C₆₆: r²SCAN0; from a calculation that gave no moduli"], "in_general": "The crystal is strained slightly along each independent direction, in the hybrid that relaxed it and its own magnetic order. Each cell's atoms are relaxed on a coarse k-mesh, and r²SCAN's change of stress on a fine one corrects for that, except in a magnetic or correlated insulator, or where a strain nearly closes r²SCAN's gap. The moduli are Hill's means at 0 K. The DFT code relaxes the crystal and each strained cell's atoms, and gives the stresses. Our own scripts combine them and fit the constants.", "caveats": ["Those differ slightly, which adds to the error of any difference between the runs, and can by itself fail a check.", "The real crystal has Sn in place of some of this Li. This is the ideal LiSn₂As₂."]}, "notes": ["The DFT code strained the relaxed crystal in r²SCAN0. Its stresses are corrected for a coarse k-mesh by runs of r²SCAN. r²SCAN has next to no gap there, so a second coarse mesh checks that correction. With unscreened exchange a metal's shear constants may be further off."], "caution": "Some of these results are doubtful; see the notes after them.", "values": {"bulk_modulus_in_GPa": null, "shear_modulus_in_GPa": null, "Young's_modulus_in_GPa": null}, "structure": {"cell": {"a": 3.956, "c": 26.16}, "sites": [["Li", "3a", 0, 0, 0], ["Sn", "6c", 0, 0, 0.2135], ["As", "6c", 0, 0, 0.4011]], "relaxed_in": "r²SCAN0", "starting_structure": "a calculated one, made by putting other elements into a structure from the Materials Project or the Crystallography Open Database and relaxing it with the learned potential PET-OMat"}, "notes_on_the_results": {"notes": ["Elastic constants in GPa (atoms relaxed under strains of about 2%, x along a and y in the plane of a and b): C₁₁ = 74.0, C₁₂ = 74.7, C₁₃ = 10.6, C₃₃ = 58.5, C₄₄ = −11.8, C₁₄ = 33.4.", "The crystal is mechanically unstable, and has no moduli: a strain in the proportions ε₁ = −0.4, ε₂ = 0.4, ε₄ = 1 lowers its energy.", "The constants are rough, as the different strains' results disagree by up to 10 GPa.", "A strain moves atoms by up to 0.18 Å, so a constant may depend on the strain's size.", "With 196 k-points on the coarse mesh in place of 100, it isn't clearly stable either."], "on_the_method": {"caveats": ["The crystal is mechanically unstable, and has no moduli: a strain in the proportions ε₁ = −0.4, ε₂ = 0.4, ε₄ = 1 lowers its energy.", "The constants are rough, as the different strains' results disagree by up to 10 GPa.", "With 196 k-points on the coarse mesh in place of 100, it isn't clearly stable either."]}}, "run_times": {"this_calculation": ["r²SCAN relaxation in a fixed cell for the elastic constants, 5 runs (5 atoms, 17×17×17 k-mesh): from 48 s (6 steps) to 3.6 min (7 steps) on 16 vCPUs (AMD EPYC), summing to 14 min.", "r²SCAN0 relaxation in a fixed cell for the elastic constants, 4 runs (5 atoms, 100 k-points): from 3.4 min (6 steps) to 9.1 min (7 steps) on 16 vCPUs, summing to 24 min.", "r²SCAN single point for the elastic constants, 8 runs (5 atoms): from 6 s (100 k-points) to 9 s (196 k-points) on 4 vCPUs (Intel Xeon), summing to 60 s.", "r²SCAN single point for the elastic constants, 4 runs (5 atoms, 17×17×17 k-mesh): 20 to 52 s each on 16 vCPUs, summing to 2.8 min.", "r²SCAN0 single point for the elastic constants, 4 runs (5 atoms, 196 k-points): 55 s to 2.0 min each on 16 vCPUs, summing to 5.7 min.", "Together these used 12 vCPU-hours."]}}